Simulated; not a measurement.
{"material": "amorphous P₉Se₅₁Te₄₀", "nominal_atomic_percent": {"P": 9.0, "Se": 51.0, "Te": 40.0}, "how_its_cells_were_made": "A learned potential (a NEP) cooled 6 melts of about 100 atoms (starting temperature 1200 K) at 0.7 K/ps, under 0.3 GPa, and another, PET-MAD, annealed them. VASP, in r²SCAN+rVV10 without spin, then relaxed each glass's atoms and volume at 0 K. The melts were cooled under a load, which was chosen to bring six trial glasses near their measured densities. So fast a quench leaves more disorder than a real glass has, and the composition may really crystallise or unmix.", "cell": "Number 4 of 5. One cell's values scatter about the glass's.", "atoms_in_the_cell": {"P": 8, "Se": 50, "Te": 39}, "structure": {"method": "A learned potential's quench, last relaxed in r²SCAN+rVV10 by our DFT code.", "cubic_cell_side_angstrom": 14.711, "positions_angstrom": {"P": [[14.26, 3.59, 5.22], [12.8, 5.88, 7.54], [9.62, 10.56, 10.6], [3.49, 5.39, 12.07], [2.07, 7.66, 10.55], [10.1, 9.98, 2.52], [11.89, 4.07, 14.66], [5.57, 4.6, 0.02]], "Se": [[14.36, 9.46, 0.61], [0.57, 12.4, 9.33], [3.32, 8.57, 7.6], [0.63, 12.69, 5.4], [0.19, 9.01, 4.91], [3.2, 4.49, 10.04], [11.0, 5.24, 13.05], [7.42, 10.76, 10.44], [1.45, 8.13, 1.32], [9.2, 0.72, 5.12], [12.67, 5.25, 5.36], [7.45, 3.96, 13.71], [5.67, 0.75, 3.19], [1.92, 0.22, 13.62], [3.81, 12.93, 7.11], [3.05, 9.44, 11.49], [0.03, 8.3, 9.77], [4.79, 11.86, 12.94], [11.6, 4.57, 8.95], [2.6, 2.83, 4.05], [9.63, 11.23, 4.19], [11.95, 4.98, 1.88], [1.62, 6.58, 12.56], [11.06, 11.0, 0.7], [3.65, 3.77, 13.67], [3.39, 11.38, 2.22], [5.24, 6.82, 0.5], [0.34, 5.65, 7.99], [4.35, 13.32, 11.1], [13.68, 12.67, 13.16], [8.35, 8.84, 1.78], [5.61, 3.04, 6.39], [7.78, 5.38, 8.47], [5.57, 8.76, 4.16], [5.31, 6.56, 12.03], [10.58, 2.17, 0.21], [12.05, 13.78, 7.3], [14.63, 12.67, 1.93], [5.66, 3.57, 1.92], [1.02, 4.56, 3.8], [10.17, 8.36, 11.0], [5.55, 13.26, 3.99], [10.5, 12.02, 11.86], [14.0, 3.35, 14.19], [10.32, 10.64, 8.41], [8.82, 2.41, 10.72], [11.99, 7.82, 7.78], [13.63, 1.64, 4.75], [0.36, 3.4, 7.34], [11.68, 8.41, 3.03]], "Te": [[1.62, 0.73, 2.95], [1.37, 12.44, 13.89], [9.05, 1.6, 7.59], [3.45, 9.46, 0.55], [7.37, 12.62, 1.2], [11.76, 2.2, 7.96], [7.95, 4.52, 3.86], [5.62, 7.03, 8.17], [7.37, 11.87, 13.1], [10.26, 13.38, 1.1], [8.75, 8.14, 5.48], [4.24, 5.13, 6.47], [9.73, 7.04, 0.25], [6.94, 4.15, 11.15], [9.14, 5.48, 6.28], [5.0, 6.46, 3.18], [12.57, 9.76, 5.08], [7.22, 0.65, 1.04], [0.25, 10.83, 7.15], [13.57, 14.32, 9.31], [3.89, 10.41, 9.19], [3.47, 10.12, 4.47], [6.2, 13.25, 6.44], [3.0, 0.38, 8.44], [13.71, 10.08, 11.28], [11.39, 0.86, 12.89], [13.05, 14.33, 0.36], [13.64, 2.59, 11.77], [8.36, 7.87, 12.72], [10.03, 2.71, 3.76], [1.67, 2.58, 10.94], [13.15, 12.69, 4.07], [9.69, 13.23, 8.15], [5.3, 0.73, 12.12], [3.52, 0.38, 0.95], [13.07, 8.41, 13.38], [7.97, 0.08, 11.86], [5.3, 1.76, 8.64], [7.7, 9.12, 7.77]]}}, "density": {"method": "The volume that VASP's r²SCAN+rVV10 gave after the learned potential's quench.", "known_error": "It was about 4% under the measured density in 32 chalcogenide glasses and films.", "g_per_cm3": 4.78}, "thermal_conductivity": {"method": "Calculated by the harmonic theory of Allen and Feldman, in r²SCAN+rVV10 without spin, by our plane-wave PAW DFT code. That relaxed the cell's atoms again at its volume, to 0.003 eV/Å, and found its force constants by perturbation theory, at 300 eV and Γ. They were interpolated to 4×4×4 wavevectors. The long-ranged forces of the Born charges are left out in this cell, where the filled and empty levels at that k-point, which may be a defect's, lie within 0.5 eV, and the levels there are smeared by 0.05 eV. A mode's diffusivity sums its couplings to the others by the heat flux, and we gave that sum's delta function a Gaussian's standard deviation of 0.32 meV, which is four spacings of the lower half of the modes. The modes have Bose–Einstein statistics, and the structure is frozen at every temperature. Anharmonicity, the long free paths of sound waves, any electrons' heat and a film's interfaces are left out.", "known_error": "It usually reads low, and it failed its check on changes. For about 35 chalcogenide glasses and films at room temperature, it gave a median of about 0.75 of the measured value, and 0.6 to 1.15 for eight in ten. Most bulk selenides read about 0.7, as did Ge₂Sb₂Te₅, the best-measured film, while one laboratory's films and two Te-rich glasses mostly read high. It followed the changes among bulk Ge–Ga–Se glasses, but among like tellurides it did worse than assuming none. Other temperatures are unchecked, and many such glasses soften or crystallise below 600 K.", "at_300_k_w_per_m_k": 0.122, "along_x_y_and_z_at_300_k_w_per_m_k": [0.112, 0.131, 0.122], "by_temperature_w_per_m_k": {"100 K": 0.115, "150 K": 0.119, "200 K": 0.121, "250 K": 0.121, "300 K": 0.122, "400 K": 0.122, "500 K": 0.122, "600 K": 0.123}}, "notes_on_the_results": {"remarks": ["One melt gave no relaxation. The relaxation stalled."]}, "run_times": ["r²SCAN+rVV10 relaxation, perturbation theory and Allen–Feldman sums in our DFT code (97 atoms): 1,098 s on 16 vCPUs (AMD EPYC)."]}